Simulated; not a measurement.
{"formula": "CsRb3Br4", "space_group": "Pm-3m", "property": "refractive index and optical absorption", "method": {"name": "r²SCAN+rVV10 by independent particles, moved to HSE06's gap, without excitons, local fields, phonons or spin–orbit coupling", "program": "dft", "known_error": "In our tests on 54 crystals with direct gaps over 1.2 eV, it missed the refractive index measured below the gap by 3% on average, while Abbe numbers were about a quarter too high, and absorption near the edge was often only half the measured."}, "notes": ["The onsets rest on HSE06's gap, which is too narrow in such halides, and leave out excitons, which lower a real edge and so take back part of that error. In our tests on five, that gap lay from 1.5 eV under the measured edge of absorption to 0.3 above it.", "The remaining notes are on the crystal's structure and ground state.", "The gap of a halide in r²SCAN+rVV10 is typically 25 to 35% too narrow, by our tests."], "caution": "Some of these results are doubtful; see the notes after them.", "values": {"refractive_index_at_long_wavelengths": 1.6, "electronic_permittivity": 2.57, "refractive_index_at_589_nm": 1.63, "abbe_number": 38, "onset_of_direct_absorption_at_1_per_μm_eV": 5.46, "onset_above_band_gap_eV": 0.06, "onset_of_direct_absorption_at_10_per_μm_eV": 6.31, "direct_absorption_at_589_nm_per_μm": 0, "efficiency_of_an_ideal_solar_cell_0.5_μm_thick_by_direct_absorption_percent": 0.0}, "structure": {"cell": {"a": 6.96}, "sites": [["Cs", "1a", 0, 0, 0], ["Rb", "3c", 0, 0.5, 0.5], ["Br", "1b", 0.5, 0.5, 0.5], ["Br", "3d", 0.5, 0, 0]], "relaxed_in": "r²SCAN+rVV10", "starting_structure": "a calculated one from the Open Quantum Materials Database"}, "ground_state": {"method": "r²SCAN+rVV10", "program": "dft", "energy_above_hull_meV_per_atom": 24, "magnetic_order": "none"}, "notes_on_the_results": {"notes": ["Every transition is moved up by 0.68 eV, which makes the least direct gap 5.39 eV, as in HSE06. That is also its band gap.", "The transition across r²SCAN+rVV10's least direct gap, at Γ, is allowed: its Kane energy 2|p|²/m is 2.50 eV, as a mean over polarisations. That is summed over the 3 transitions within about 0.03 eV of the lowest.", "Up to 12 eV, the mean ε₂, smoothed by 0.1 eV, has peaks of 3.9 at 8.2 eV and 4.4 at 10.4 eV.", "Spin–orbit coupling, which is left out, narrows the least direct gap by 0.16 eV, and may move the onsets by as much.", "The remaining notes are on the crystal's structure and ground state.", "The crystal's relaxation began in space group Pm with 8 atoms in the primitive cell, and ended within 0.03 Å of the higher symmetry of space group Pm-3m.", "Another structure of this formula, one from Alexandria in space group Cmmm, lies 5 meV per atom below the crystal."]}, "run_times": {"this_property": ["HSE06 single point with band energies (8 atoms, 3×3×3 k-mesh, bands at 8 k-points): 52 s on 16 vCPUs (Intel Xeon).", "r²SCAN+rVV10 single point with independent-particle optics (8 atoms, 48 k-points, 12-point k-mesh for the optics, 89 bands, k·p interpolation between the k-points): 76 s on 4 vCPUs (Intel Xeon).", "r²SCAN+rVV10 single point with independent-particle optics (8 atoms, 48 k-points, 1 k-point for the optics, 30 empty bands): 49 s on 4 vCPUs (Intel Xeon).", "Together these used 22 vCPU-minutes."]}}